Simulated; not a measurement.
{"formula": "Nb3Al3N", "space_group": "Fd-3m", "property": "orbital make-up of the electronic states", "method": {"name": "r²SCAN, with Löwdin's projections of the states", "program": "our DFT code", "known_error": "In our tests on 61 crystals, our DFT code and VASP agreed within 0.05 eV on a centre and 1 point on a share nine times in ten, but another choice of orbitals often changes a share by 10 to 60% of itself, and typically moves a centre by 0.1 eV, or by 0.3 for an early metal's d and 0.7 for a metal's p."}, "notes": ["Our DFT code projects the states on free atoms' orbitals, made orthogonal by Löwdin's method, and our own script averages over energy, so counts and shares are approximate.", "A shell's centre is the mean energy of the middle 80% of its filled states, over all its element's atoms, and its marks are the means around their 10% and 90% points. Its count includes its share of the bonds, so a formally empty shell has one too.", "What a shell has below the lowest energy that is counted, as in the 2s bands of N, O and F, is left out, so its count can be short.", "Energies are from the Fermi level, and states are counted down to −12 eV. A shell may have gaps between its marks, so its centre is a mean and needn't be a level. Weight in a distant band can pull a mark far out, and the centre too.", "Densities of states are of both spins, and are converged to about 5%, except beside narrow peaks and in dips. Those at the Fermi level are averaged over about 0.1 eV, so beside a steep edge they take in its tail.", "The rest of the states lies in shells that aren't named, such as most elements' outer s, or in no orbital, as between the atoms. Most metals' empty p shells aren't projected on, so their neighbours' counts and shares take in part of that weight."], "structure": {"origin_choice": 2, "cell": {"a": 11.707}, "sites": [["Nb", "48f", 0.4311, 0.125, 0.125], ["Al", "16c", 0, 0, 0], ["Al", "32e", 0.2125, 0.2125, 0.2125], ["N", "16d", 0.5, 0.5, 0.5]], "relaxed_in": "r²SCAN", "starting_structure": "a calculated one from the Alexandria database"}, "values": {"filled_shells": {"Nb 4d": {"electrons_per_atom": 4.1, "centre_eV": -2.63, "lower_mark_eV": -6.0, "upper_mark_eV": -0.7}, "Al 3p": {"electrons_per_atom": 2.2, "centre_eV": -4.0, "lower_mark_eV": -8.1, "upper_mark_eV": -1.3}, "N 2p": {"electrons_per_atom": 4.0, "centre_eV": -5.44, "lower_mark_eV": -6.6, "upper_mark_eV": -3.2}}, "states_at_the_fermi_level_per_eV_per_atom": 0.45, "mean_states_per_eV_per_atom_in_ranges_from_the_fermi_level": {"−1.5 to 0 eV": 0.53, "−0.3 to 0 eV": 0.37, "0 to 0.3 eV": 0.4, "0 to 1.5 eV": 0.41}, "shares_at_the_fermi_level_percent": {"Nb 4d": 72, "Al 3p": 16, "N 2p": 3, "the rest": 9}, "states_at_the_fermi_level_per_eV_per_atom_of_its_element": {"Nb 4d": 0.74, "Al 3p": 0.17, "N 2p": 0.097}}, "ground_state": {"method": "r²SCAN", "program": "our DFT code", "energy_above_hull_meV_per_atom": 42, "magnetic_order": "none"}, "notes_on_the_results": {"notes": ["Within 1.5 eV of the Fermi level the density of states, per eV and atom and averaged over about 0.1 eV, is highest (0.96) at −1.25 eV. It stays above half of that from −1.88 to −0.83 eV, which reaches beyond those 1.5 eV. Within 1.5 eV of the Fermi level it is lowest (0.21) at −0.60 eV."]}, "run_times": {"this_property": ["Our DFT code, r²SCAN single point with density of states (28 atoms, 6×6×6 k-mesh, 10×10×10 k-mesh for the density of states): 31 s on 16 vCPUs (Intel Xeon)."]}}